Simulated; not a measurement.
{"material": "amorphous Al₁O₁.₂₉N₀.₁₄ on GaN", "family": "amorphous insulators on GaN and silicon carbide", "design": {"channel": "GaN", "host": "Al", "guest": null, "share": 0.4, "nitrogen": 0.1}, "what": "one cell of amorphous Al₁O₁.₂₉N₀.₁₄", "formula": "Al51N7O66", "method": "Quenched from the melt with the learned potential PET-MAD, which also gave the vibrations, and relaxed with its cell in r²SCAN (our DFT code). The gap with vibrations is from one snapshot, so its difference from the gap at rest is noisy. A gap is at Γ. It passes over one filled level for every 20 anions, and up to as many empty ones that are spread over fewer than ten atoms. Our DFT code is version 0.2.0, and VASP is version 6.6.1, in our patched build r10. PET-MAD gives forces in two ways, as the gradient of its energy and by a quicker direct prediction, which needn't agree with it. This cell was quenched with the gradient, and the glasses in the method's own check against measurements with the direct forces. The optical permittivity is from r²SCAN in VASP.", "check_against_measurements": {"summary": "Barriers for holes were compared with 18 photoemission values from three groups, mostly of simple oxides on GaN. A change of insulator within one group's values was 0.63 eV off, against 1.03 eV for predicting no change, but among the metal oxides alone it was hardly better than predicting no change. Barriers for electrons failed the same check (1.6 eV off, no better than no change), and oxynitrides, the interface's own dipole and the other properties are unchecked.", "properties": {"barrier for holes": {"bar": "missed, with an error in a change of 0.63 eV, where 0.5 was allowed and predicting no change gives 1.03", "least_change_taken_as_resolved": "0.65 eV"}}, "failed": {"barrier for electrons": "an error in a change of 1.63 eV, against a bar of 0.50 and 1.60 for predicting no change"}}, "known_limit": "Against 12 measured cases on GaN and SiC, ten of this method's conduction edges were within about 0.8 eV, as often high as low. MgO's was about 3 eV too low, and that of an oxide of Al and Ti 1.5 eV too high. So a change in the barrier for electrons between insulators was no better than predicting none.", "caveats": ["By our own rule, a cell is partly crystallised if its cations' strongest Bragg peak is over half a perfect crystal's. Glassy ones have 0.15 to 0.4 of it, and some lie between.", "The hybrid's gaps of these glasses can miss those of real films by about 2 eV either way. Silica's is 9.9 eV against a measured 8.9 (Afanas'ev and Stesmans, 2000), and MgO's barriers on GaN are 2.3 eV for holes and 0.1 for electrons, against a measured 1.2 and 2.8 (Supardan and colleagues, 2019)."], "quench_ps": 13.8, "partly_crystallised": false, "density_g_cm3": 3.269, "optical_permittivity_zz": 3.045, "gap_ev": {"r2scan": 4.194, "hse06": 5.154, "dielectric_dependent_pbe0": 6.648, "dielectric_dependent_pbe0_with_vibrations": 6.594}, "cations": {"Al": {"anions_around": 4.647, "median_bond_angstrom": 1.839}}, "largest_force_left_ev_angstrom": 0.019, "structure_from_learned_potential": {"lattice_angstrom": [[10.87, 0.0, 0.0], [0.0, 10.87, 0.0], [0.0, 0.0, 10.87]], "sites_fractional": [["Al", 0.4833, 0.2546, 0.0137], ["O", 0.7855, 0.6071, 0.3138], ["N", 0.4776, 0.9836, 0.2488], ["O", 0.7531, 0.0841, 0.2753], ["O", 0.8271, 0.2193, 0.1136], ["O", 0.3773, 0.9279, 0.7697], ["O", 0.8358, 0.571, 0.7721], ["Al", 0.4062, 0.0271, 0.0861], ["O", 0.9505, 0.5369, 0.5457], ["Al", 0.8954, 0.3457, 0.0492], ["O", 0.4248, 0.3839, 0.1091], ["N", 0.5563, 0.7429, 0.3881], ["O", 0.6934, 0.8336, 0.1958], ["O", 0.7899, 0.4289, 0.9584], ["Al", 0.3631, 0.0716, 0.5752], ["O", 0.3882, 0.1346, 0.9522], ["Al", 0.9023, 0.5733, 0.1984], ["Al", 0.7, 0.6454, 0.7209], ["Al", 0.9004, 0.0706, 0.1539], ["Al", 0.5476, 0.4247, 0.2618], ["O", 0.1919, 0.9697, 0.3435], ["Al", 0.6008, 0.3576, 0.7629], ["Al", 0.2723, 0.8776, 0.2356], ["Al", 0.0021, 0.5869, 0.7121], ["Al", 0.9294, 0.0025, 0.9118], ["Al", 0.9654, 0.3646, 0.5741], ["Al", 0.8794, 0.6892, 0.9077], ["O", 0.4168, 0.3987, 0.8122], ["O", 0.7458, 0.7666, 0.8313], ["Al", 0.6516, 0.6939, 0.2626], ["Al", 0.17, 0.1256, 0.1407], ["Al", 0.4216, 0.5603, 0.0883], ["O", 0.5553, 0.5499, 0.9792], ["O", 0.959, 0.2003, 0.6341], ["Al", 0.4235, 0.8109, 0.6528], ["Al", 0.1808, 0.6125, 0.9017], ["Al", 0.4233, 0.6448, 0.3913], ["O", 0.2805, 0.5505, 0.1852], ["O", 0.7625, 0.319, 0.7262], ["O", 0.2333, 0.788, 0.6294], ["Al", 0.6477, 0.9922, 0.1721], ["O", 0.0717, 0.3309, 0.4616], ["Al", 0.2507, 0.621, 0.5931], ["N", 0.8179, 0.654, 0.0711], ["Al", 0.6705, 0.775, 0.5059], ["O", 0.5766, 0.1249, 0.0814], ["Al", 0.3621, 0.8069, 0.8988], ["N", 0.3938, 0.9174, 0.517], ["O", 0.1906, 0.4585, 0.9696], ["O", 0.4284, 0.1648, 0.4611], ["Al", 0.2395, 0.3953, 0.1258], ["Al", 0.4501, 0.1494, 0.2987], ["O", 0.4318, 0.7091, 0.7835], ["Al", 0.096, 0.1282, 0.6902], ["Al", 0.6979, 0.5252, 0.0473], ["O", 0.9907, 0.7639, 0.6958], ["O", 0.5551, 0.3576, 0.6002], ["O", 0.1862, 0.3546, 0.2783], ["O", 0.6021, 0.8103, 0.6554], ["Al", 0.6923, 0.9022, 0.7572], ["O", 0.5343, 0.5917, 0.2025], ["O", 0.4142, 0.1642, 0.7002], ["Al", 0.4581, 0.5606, 0.8471], ["Al", 0.1249, 0.8388, 0.7561], ["O", 0.6555, 0.9393, 0.4551], ["O", 0.3442, 0.6239, 0.9606], ["O", 0.0036, 0.4181, 0.7219], ["O", 0.9403, 0.9124, 0.2177], ["Al", 0.5417, 0.518, 0.5622], ["Al", 0.1304, 0.3208, 0.9074], ["O", 0.0148, 0.6298, 0.3042], ["O", 0.1745, 0.2582, 0.0514], ["O", 0.3088, 0.7482, 0.3316], ["O", 0.5883, 0.5278, 0.7468], ["O", 0.8144, 0.9667, 0.6702], ["Al", 0.4496, 0.0592, 0.8233], ["O", 0.1788, 0.5801, 0.729], ["O", 0.9663, 0.4235, 0.1719], ["Al", 0.7409, 0.264, 0.2536], ["O", 0.1569, 0.7756, 0.1658], ["Al", 0.8315, 0.8362, 0.1043], ["O", 0.689, 0.4162, 0.1739], ["O", 0.1994, 0.0544, 0.5858], ["Al", 0.6951, 0.1134, 0.9488], ["O", 0.0506, 0.9933, 0.7772], ["O", 0.187, 0.2432, 0.7735], ["O", 0.9727, 0.3083, 0.9164], ["Al", 0.1128, 0.8708, 0.0353], ["O", 0.0355, 0.0414, 0.0334], ["Al", 0.8707, 0.4051, 0.817], ["O", 0.8585, 0.3021, 0.3606], ["O", 0.9176, 0.0102, 0.4617], ["Al", 0.7653, 0.0524, 0.4364], ["N", 0.7814, 0.992, 0.0428], ["O", 0.4863, 0.4905, 0.4027], ["Al", 0.0248, 0.952, 0.3523], ["O", 0.9498, 0.8363, 0.969], ["O", 0.7065, 0.1613, 0.5457], ["N", 0.1909, 0.7952, 0.9024], ["O", 0.0172, 0.6066, 0.8893], ["O", 0.4133, 0.6368, 0.5656], ["O", 0.8294, 0.1182, 0.847], ["O", 0.2168, 0.5684, 0.4371], ["O", 0.6017, 0.2617, 0.8995], ["Al", 0.5743, 0.2434, 0.4891], ["Al", 0.2189, 0.9008, 0.4997], ["O", 0.0349, 0.1449, 0.2445], ["Al", 0.9006, 0.6363, 0.4307], ["Al", 0.8091, 0.155, 0.6848], ["O", 0.4444, 0.8888, 0.0088], ["Al", 0.9276, 0.8761, 0.5769], ["O", 0.0633, 0.8445, 0.4765], ["N", 0.5796, 0.2654, 0.3195], ["Al", 0.1798, 0.648, 0.277], ["O", 0.8343, 0.77, 0.4955], ["O", 0.6776, 0.6111, 0.5601], ["Al", 0.3279, 0.3089, 0.7095], ["Al", 0.2135, 0.4022, 0.4359], ["Al", 0.0148, 0.3044, 0.306], ["O", 0.6092, 0.0225, 0.8294], ["O", 0.3359, 0.1634, 0.1872], ["Al", 0.5075, 0.9038, 0.3934], ["O", 0.295, 0.3821, 0.5722], ["O", 0.2406, 0.9765, 0.1039]]}, "structure_after_r2scan": {"lattice_angstrom": [[10.86, 0.143, -0.175], [0.143, 10.754, -0.071], [-0.175, -0.071, 11.009]], "sites_fractional": [["Al", 0.4863, 0.2555, 0.0106], ["O", 0.7862, 0.6076, 0.3105], ["N", 0.4868, 0.991, 0.2497], ["O", 0.7551, 0.0867, 0.2758], ["O", 0.8267, 0.2191, 0.1127], ["O", 0.3739, 0.9292, 0.7706], ["O", 0.8373, 0.5715, 0.7726], ["Al", 0.4039, 0.0277, 0.0897], ["O", 0.9552, 0.5348, 0.5432], ["Al", 0.8991, 0.339, 0.0454], ["O", 0.4249, 0.381, 0.1082], ["N", 0.5579, 0.7457, 0.3893], ["O", 0.6928, 0.8323, 0.194], ["O", 0.7921, 0.4275, 0.9563], ["Al", 0.3611, 0.0778, 0.5687], ["O", 0.3855, 0.1378, 0.9529], ["Al", 0.9025, 0.5728, 0.1979], ["Al", 0.6981, 0.6483, 0.7236], ["Al", 0.8986, 0.0679, 0.1541], ["Al", 0.5486, 0.4275, 0.262], ["O", 0.1853, 0.9652, 0.3466], ["Al", 0.6004, 0.3575, 0.7653], ["Al", 0.2584, 0.8728, 0.2371], ["Al", 0.003, 0.5863, 0.7113], ["Al", 0.9324, 0.9993, 0.9099], ["Al", 0.9696, 0.3623, 0.5712], ["Al", 0.8817, 0.6867, 0.9086], ["O", 0.4205, 0.4019, 0.8115], ["O", 0.7479, 0.7702, 0.8327], ["Al", 0.6482, 0.697, 0.2634], ["Al", 0.1647, 0.1232, 0.1405], ["Al", 0.418, 0.5571, 0.088], ["O", 0.5553, 0.5486, 0.9856], ["O", 0.9581, 0.1996, 0.6343], ["Al", 0.4204, 0.8102, 0.6532], ["Al", 0.1848, 0.6103, 0.8995], ["Al", 0.4278, 0.6474, 0.3903], ["O", 0.2772, 0.5469, 0.1814], ["O", 0.7598, 0.3162, 0.7302], ["O", 0.2376, 0.7854, 0.629], ["Al", 0.648, 0.9949, 0.1722], ["O", 0.0779, 0.3239, 0.4634], ["Al", 0.2573, 0.6038, 0.5937], ["N", 0.8213, 0.6528, 0.0682], ["Al", 0.6713, 0.7754, 0.5091], ["O", 0.5777, 0.1282, 0.0812], ["Al", 0.3635, 0.8104, 0.8977], ["N", 0.3938, 0.9194, 0.5165], ["O", 0.1967, 0.454, 0.9667], ["O", 0.4258, 0.1724, 0.4585], ["Al", 0.2394, 0.3899, 0.1275], ["Al", 0.4504, 0.1556, 0.2973], ["O", 0.4344, 0.7105, 0.7854], ["Al", 0.0974, 0.1267, 0.691], ["Al", 0.7014, 0.5228, 0.0466], ["O", 0.9922, 0.7632, 0.6931], ["O", 0.5516, 0.3592, 0.6031], ["O", 0.1845, 0.3568, 0.2798], ["O", 0.6024, 0.8098, 0.6564], ["Al", 0.6934, 0.9059, 0.7561], ["O", 0.5253, 0.5948, 0.2077], ["O", 0.4106, 0.1673, 0.698], ["Al", 0.4627, 0.563, 0.8504], ["Al", 0.1287, 0.835, 0.7524], ["O", 0.6553, 0.9423, 0.4589], ["O", 0.3459, 0.6239, 0.959], ["O", 0.0019, 0.4163, 0.7208], ["O", 0.9377, 0.911, 0.2198], ["Al", 0.5448, 0.5193, 0.5639], ["Al", 0.131, 0.3185, 0.907], ["O", 0.0149, 0.6283, 0.3047], ["O", 0.1658, 0.2566, 0.0532], ["O", 0.309, 0.7457, 0.327], ["O", 0.5922, 0.5291, 0.7526], ["O", 0.8128, 0.9668, 0.6685], ["Al", 0.4446, 0.0619, 0.8232], ["O", 0.1799, 0.5816, 0.7288], ["O", 0.9662, 0.4205, 0.1695], ["Al", 0.7428, 0.2663, 0.2528], ["O", 0.1492, 0.7709, 0.1631], ["Al", 0.8293, 0.8337, 0.1039], ["O", 0.6866, 0.4171, 0.173], ["O", 0.1983, 0.0575, 0.584], ["Al", 0.6944, 0.1119, 0.9493], ["O", 0.0534, 0.9934, 0.7762], ["O", 0.1887, 0.2446, 0.7726], ["O", 0.9735, 0.3037, 0.9124], ["Al", 0.1127, 0.8653, 0.0312], ["O", 0.0352, 0.0374, 0.0353], ["Al", 0.8712, 0.4048, 0.8148], ["O", 0.8622, 0.3082, 0.3591], ["O", 0.9146, 0.0094, 0.4631], ["Al", 0.7625, 0.0541, 0.4352], ["N", 0.7789, 0.9902, 0.045], ["O", 0.4899, 0.491, 0.4039], ["Al", 0.0199, 0.9489, 0.3563], ["O", 0.9503, 0.8348, 0.9681], ["O", 0.7081, 0.1659, 0.544], ["N", 0.193, 0.7955, 0.9008], ["O", 0.0217, 0.6063, 0.8871], ["O", 0.4165, 0.639, 0.5639], ["O", 0.8266, 0.1123, 0.8475], ["O", 0.2168, 0.5699, 0.4333], ["O", 0.6021, 0.261, 0.8997], ["Al", 0.5738, 0.2489, 0.488], ["Al", 0.2184, 0.899, 0.5023], ["O", 0.034, 0.145, 0.2429], ["Al", 0.903, 0.6347, 0.4286], ["Al", 0.8102, 0.1541, 0.6853], ["O", 0.4459, 0.8916, 0.0088], ["Al", 0.9272, 0.8752, 0.5766], ["O", 0.0629, 0.8424, 0.4789], ["N", 0.5815, 0.2683, 0.3205], ["Al", 0.1789, 0.6432, 0.2764], ["O", 0.834, 0.7681, 0.495], ["O", 0.6794, 0.6095, 0.5644], ["Al", 0.3249, 0.3157, 0.7118], ["Al", 0.2122, 0.4038, 0.4357], ["Al", 0.0164, 0.3041, 0.3061], ["O", 0.6055, 0.0234, 0.8289], ["O", 0.329, 0.1644, 0.1899], ["Al", 0.5075, 0.9092, 0.394], ["O", 0.2893, 0.4049, 0.581], ["O", 0.2411, 0.9718, 0.1083]]}, "run_times": ["r²SCAN and HSE06 on the channel's crystal in our DFT code (4 atoms): 11 s on 16 vCPUs (Intel Xeon).", "melt and quench of the insulator on the channel with PET-MAD, 10 runs (310 atoms): 730 to 1,900 s each on 16 vCPUs (AMD EPYC, Intel Xeon).", "r²SCAN relaxation of the stack in our DFT code, 10 runs (400 atoms): 279 to 540 s each on 16 vCPUs (AMD EPYC, Intel Xeon).", "melt, quench and vibrations of the glass with PET-MAD, on its energy's gradient, 6 runs (124 atoms): 2,167 to 2,810 s each on 4 vCPUs (Intel Xeon).", "r²SCAN relaxation of the glass in our DFT code, 6 runs (124 atoms): 77 to 310 s each on 16 vCPUs (AMD EPYC).", "levels of the glass in our DFT code, once with HSE06 and twice with dielectric-dependent PBE0, 6 runs (124 atoms): 127 to 286 s each on 16 vCPUs (AMD EPYC, Intel Xeon)."]}